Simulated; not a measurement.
{"material": "amorphous Si₈₃Al₁₇ oxynitride with 56% N", "family": "silicate glasses and oxynitrides", "design": {"base": "Si", "second": "Al", "second_percent": 17, "third": null, "third_percent": 0, "fourth": null, "fourth_percent": 0, "nitrogen": 56}, "nominal_atomic_percent": {"Al": 6.81, "N": 33.56, "O": 26.37, "Si": 33.25}, "method": "The learned potential PET-MAD-S 1.6 cooled 6 melts of about 100 atoms (starting temperature 3800 to 4300 K) at 83 to 95 K/ps, with its pressure corrected to DFT's, to 45% of their starting temperature, and then to 300 K in a few ps. r²SCAN+rVV10 then relaxed each glass's atoms and volume at 0 K. Springs kept the hot anions from pairing. So fast a quench leaves more disorder than a real glass has, and the composition may really crystallise or unmix. VASP then calculated the cells in r²SCAN+rVV10 at one k-point, without spin. A cell counts as relaxed if no force is over 0.15 eV/Å. A learned potential proposes how the ions follow a strain or a field, and directions in which it slides are pinned. That can leave one cell's modulus a fifth too high. The moduli are Voigt's averages, an upper bound. Neighbours are counted within 1.32 times the cation's usual distance to its three nearest anions, and their means are over the cations. The mean bond length averages each kind of bond's median. The formation energy is from the elements' crystals and molecules, whose runs had their own cutoff and k-meshes, with no correction. The electrons' responses are plain r²SCAN's. The spectrum is of independent electrons on a finer mesh, with the empty bands raised by HSE06's shift. Tauc's line is fitted where α is 30,000 to 200,000 per cm, and no gap is given where it ends well below the cells' lowest transitions. The index is at 633 nm, from ε∞ in a finite field, with that spectrum's dispersion.", "check_against_measurements": {"summary": "Against measurements on dense films and bulk glasses of oxides and oxynitrides, this method's mean error, and its root-mean-square error in a change, were: density 1% low and 5% (45 cases); Young's modulus 18% low and 21% (29 cases); index 1% high and 3% (34 cases); dielectric constant κ 3% low and 37% (76 cases); Tauc gap 13% low and 23% (31 cases, and 1 with no value). Over amorphous materials of all sorts, they were 1% high and 2% for 50 bond lengths, and 1% high and 13% for 53 coordination numbers. No formation energy or thermal conductivity was compared.", "properties": {"density": {"bar": "met", "least_change_taken_as_resolved": "12%"}, "Young's modulus": {"bar": "missed, with an error in a change of 21% (23% among films), against a bar of 11% and 64% for predicting no change", "least_change_taken_as_resolved": "26%"}, "refractive index": {"bar": "missed, with an error in a change of 4.1% among films, against a bar of 3.5% and 19% for predicting no change", "least_change_taken_as_resolved": "7%"}, "dielectric constant κ": {"bar": "missed, with an error in a change of 37% (45% among films), against a bar of 15% and 90% for predicting no change", "least_change_taken_as_resolved": "45%"}, "Tauc gap": {"bar": "missed, with an error in a change of 23%, against a bar of 9% and 39% for predicting no change", "least_change_taken_as_resolved": "26%"}, "mean bond length": {"bar": "missed, with an error in a change of 2.7% among films, against a bar of 2% and 22% for predicting no change", "least_change_taken_as_resolved": "4%"}, "mean coordination number": {"bar": "missed, with an error in a change of 13% (15% among films), against a bar of 10% and 69% for predicting no change", "least_change_taken_as_resolved": "17%"}}}, "density_g_per_cm3": {"mean": 2.917, "standard_error": 0.034, "cells": 6}, "youngs_modulus_gpa": {"mean": 190.621, "standard_error": 7.409, "cells": 6}, "refractive_index": {"mean": 1.841, "standard_error": 0.013, "cells": 4}, "static_dielectric_constant": {"mean": 7.404, "standard_error": 0.356, "cells": 4}, "tauc_gap_ev": {"mean": 5.099, "standard_error": 0.14, "cells": 4}, "mean_coordination": {"mean": 4.025, "standard_error": 0.033, "cells": 6}, "mean_bond_length_angstrom": {"mean": 1.723, "standard_error": 0.005, "cells": 6}, "formation_energy_ev_per_atom": {"mean": -1.862, "standard_error": 0.01, "cells": 6}, "reuss_lower_bound_on_youngs_modulus_gpa": 184.691, "neighbours": {"Al": {"N": {"number": 2.683, "median_distance_angstrom": 1.872}, "O": {"number": 1.463, "median_distance_angstrom": 1.825}}, "N": {"Al": {"number": 0.547, "median_distance_angstrom": 1.872}, "Si": {"number": 2.512, "median_distance_angstrom": 1.728}}, "O": {"Al": {"number": 0.38, "median_distance_angstrom": 1.825}, "Si": {"number": 1.842, "median_distance_angstrom": 1.638}}, "Si": {"N": {"number": 2.538, "median_distance_angstrom": 1.728}, "O": {"number": 1.462, "median_distance_angstrom": 1.638}}}, "spectrum": {"note": "Near and below the gap it includes the defect states that so fast a quench leaves.", "photon_energy_ev": [4.1, 4.6, 5.1, 5.6, 6.1, 6.6, 7.1, 7.6, 8.1], "epsilon_2": [0.0, 0.002, 0.026, 0.133, 0.339, 0.614, 1.016, 1.45, 1.974]}, "notes_on_the_results": {"remarks": ["HSE06's highest filled and lowest empty levels at Γ, which may be a defect's, lie 4.63, 4.53, 4.82, 4.80 eV apart in the cells. It puts the six levels on each side of the gap 0.94 eV further apart, on average, than r²SCAN does.", "Tauc's line is fitted to the cells' mean r²SCAN spectrum of independent electrons, raised by that much, where α is 30,000 to 200,000 cm⁻¹. α first reaches 10,000 cm⁻¹ at 5.45 eV and 100,000 cm⁻¹ at 6.65 eV.", "The cells' own indices are 1.829, 1.831, 1.824, 1.878, and those cells' mean density is 2.927 g/cm³."]}, "run_times": ["melt and quench on the learned potential PET-MAD-S 1.6 (with VASP's single points, to correct its pressure), 6 runs (97 to 102 atoms): 4,495 to 7,331 s each on 4 vCPUs (AMD EPYC, Intel Xeon).", "r²SCAN+rVV10 relaxation in VASP, 6 runs (97 to 102 atoms): 162 to 518 s each on 16 vCPUs (AMD EPYC, Intel Xeon).", "r²SCAN response to a field in VASP, 4 runs (100 to 102 atoms): 447 to 640 s each on 16 vCPUs (AMD EPYC, Intel Xeon).", "r²SCAN+rVV10 force constants in VASP, 4 runs (100 to 102 atoms): 309 to 667 s each on 16 vCPUs (AMD EPYC, Intel Xeon).", "r²SCAN+rVV10 elastic constants in VASP, 6 runs (97 to 102 atoms): 384 to 663 s each on 16 vCPUs (AMD EPYC, Intel Xeon).", "HSE06 levels in VASP, 4 runs (100 to 102 atoms): 64 to 114 s each on 16 vCPUs (AMD EPYC).", "r²SCAN optical spectrum in VASP, 4 runs (100 to 102 atoms): 347 to 605 s each on 16 vCPUs (AMD EPYC, Intel Xeon)."]}